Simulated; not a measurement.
{"formula": "LaAg3Zn2", "space_group": "Cmcm", "property": "plasma frequency and Fermi velocity", "method": {"name": "r²SCAN", "program": "The DFT code and BoltzTraP2 26.3.1", "known_error": "In our tests on 28 metals, its plasma frequencies missed the measured ones by 13% in the median and were mostly too high, most of all in the magnets Fe and FeSn, at 1.7 and 2.6 times the measured."}, "notes": ["BoltzTraP2 interpolated the bands from 7058 irreducible k-points. The sums over the Fermi surface are at 300 K, without spin–orbit coupling. The plasma frequency is Drude's, unscreened. All electrons are taken to have one mean free path λ, which isn't calculated. Correlations that make electrons heavier are left out."], "structure": {"cell": {"a": 10.154, "b": 8.939, "c": 5.331}, "sites": [["La", "4c", 0, 0.1777, 0.25], ["Ag", "4c", 0, 0.5472, 0.25], ["Ag", "8g", 0.1807, 0.7741, 0.25], ["Zn", "8e", 0.2726, 0, 0]], "relaxed_in": "r²SCAN", "starting_structure": "a calculated one from the Alexandria database"}, "values": {"plasma_frequency_eV": 3.53, "rms_fermi_velocity_1e5_m_per_s": 5.1, "resistivity_times_mean_free_path_1e-16_ohm_m2": 22.5, "lowest_plasma_frequency_eV": 3.25, "highest_plasma_frequency_eV": 3.89, "resistivity_times_mean_free_path_along_best_axis_1e-16_ohm_m2": 18.3, "resistivity_times_mean_free_path_along_worst_axis_1e-16_ohm_m2": 26.5}, "ground_state": {"method": "r²SCAN", "program": "dft", "energy_above_hull_meV_per_atom": 37, "magnetic_order": "none"}, "notes_on_the_results": {"notes": ["The plasma frequency is 3.89 eV along c, 3.41 along b and 3.25 along a, with a root mean square of 3.53. On their own k-mesh, these sums have 0.37 states per eV and atom at the Fermi level.", "The resistivity times λ is 18.3 × 10⁻¹⁶ Ω m² along c, 24.5 along b and 26.5 along a, with a harmonic mean of 22.5."]}, "run_times": {"this_property": ["r²SCAN single point with band energies, 16 runs (12 atoms, 200 k-points): from 8 s (bands at 155 k-points) to 2.4 min (bands at 1,411 k-points) on 16 vCPUs, summing to 13 min.", "BoltzTraP2, band interpolation and Boltzmann transport, 5 runs (12 atoms, 5 bands): from 3 s (64 irreducible k-points) to 40 s (2,592 irreducible k-points) on 4 vCPUs (AMD EPYC), summing to 60 s.", "BoltzTraP2, band interpolation and Boltzmann transport (12 atoms, 5 bands, 7,058 irreducible k-points): 3.1 min on 32 vCPUs (AMD EPYC).", "Together these used 5.1 vCPU-hours."]}}